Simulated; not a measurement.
{"material": "amorphous La₀.₇B₀.₃O₁.₅ on GaAs", "family": "amorphous insulators on silicon, germanium and other cubic channels", "design": {"channel": "GaAs", "host": "La", "guest": "B", "share": 0.3, "nitrogen": 0}, "what": "one cell of amorphous La₀.₇B₀.₃O₁.₅", "formula": "La28B12O60", "method": "Quenched from the melt with the learned potential PET-MAD, which also gave the vibrations, and relaxed with its cell in r²SCAN (our DFT code). The gap with vibrations is from one snapshot, so its difference from the gap at rest is noisy. A gap is at Γ. It passes over one filled level for every 20 anions, and up to as many empty ones that are spread over fewer than ten atoms. The optical permittivity is from r²SCAN in VASP.", "check_against_measurements": {"summary": "This method failed its check, against internal photoemission from one group on 12 channels and photoemission from seven groups on silicon. Between channels, a change in the insulator's conduction edge over the channel's valence edge was 0.68 eV off (root mean square), where 0.5 was allowed and predicting no change gives 0.70. A change of insulator was 0.69 eV off for electrons, against 0.64, and 0.87 for holes, against 0.92. Without silica, both were about twice as far off as predicting no change. Against internal photoemission, the conduction edges of insulators other than silica lay 0.5 eV too low on silicon, on average, and 0.5 eV too high on germanium. Barriers for holes were 0.7 eV too high on average, and Al₂O₃'s and HfO₂'s on silicon 0.9 to 2.3 eV too high. Nine of the alloy channels weren't compared, SiGe among them. The channel's gap, which the barrier for electrons subtracts, is unchecked, as are the density, the permittivity and the bonds.", "properties": {}}, "caveats": ["By our own rule, a cell is partly crystallised if its cations' strongest Bragg peak is over half a perfect crystal's. Glassy ones have 0.15 to 0.4 of it, and some lie between.", "The hybrid's gaps of these glasses can miss those of real films by about 2 eV either way. Silica's is 9.9 eV against a measured 8.9 (Afanas'ev and Stesmans, 2000)."], "quench_ps": 13.8, "partly_crystallised": false, "density_g_cm3": 5.401, "optical_permittivity_zz": 3.719, "gap_ev": {"r2scan": 4.206, "hse06": 5.31, "dielectric_dependent_pbe0": 6.228, "dielectric_dependent_pbe0_with_vibrations": 5.691}, "cations": {"B": {"anions_around": 3.0, "median_bond_angstrom": 1.381}, "La": {"anions_around": 7.0, "median_bond_angstrom": 2.513}}, "largest_force_left_ev_angstrom": 0.05, "structure_from_learned_potential": {"lattice_angstrom": [[11.54, 0.0, 0.0], [0.0, 11.54, 0.0], [0.0, 0.0, 11.54]], "sites_fractional": [["O", 0.409, 0.3927, 0.541], ["B", 0.19, 0.191, 0.4945], ["La", 0.9906, 0.7199, 0.5887], ["B", 0.2354, 0.1219, 0.8881], ["O", 0.3188, 0.6144, 0.3492], ["O", 0.9122, 0.3357, 0.9067], ["O", 0.4501, 0.8977, 0.9723], ["B", 0.7725, 0.9575, 0.9353], ["B", 0.8493, 0.4351, 0.9239], ["La", 0.4327, 0.2041, 0.6821], ["O", 0.8693, 0.03, 0.9197], ["O", 0.6407, 0.5798, 0.1785], ["La", 0.3373, 0.349, 0.9406], ["La", 0.1915, 0.9777, 0.6511], ["O", 0.1661, 0.0293, 0.8616], ["O", 0.0034, 0.9236, 0.6108], ["O", 0.7844, 0.853, 0.9861], ["O", 0.9589, 0.9962, 0.1714], ["La", 0.6417, 0.4013, 0.0762], ["O", 0.6085, 0.8827, 0.3705], ["La", 0.2736, 0.7966, 0.2372], ["B", 0.3379, 0.4316, 0.6272], ["O", 0.8422, 0.1898, 0.2794], ["O", 0.1709, 0.4649, 0.9125], ["O", 0.3732, 0.4184, 0.7423], ["La", 0.172, 0.6679, 0.8514], ["O", 0.6414, 0.9607, 0.6138], ["La", 0.801, 0.5718, 0.3079], ["O", 0.0094, 0.0135, 0.3679], ["La", 0.2368, 0.1952, 0.203], ["O", 0.242, 0.4078, 0.188], ["O", 0.0913, 0.7288, 0.1418], ["La", 0.5221, 0.8659, 0.7709], ["O", 0.2995, 0.8684, 0.4517], ["O", 0.6935, 0.211, 0.0256], ["O", 0.1848, 0.7668, 0.6767], ["O", 0.2518, 0.8335, 0.011], ["La", 0.0608, 0.3897, 0.7161], ["O", 0.8887, 0.5251, 0.9897], ["O", 0.4005, 0.9972, 0.6735], ["O", 0.4893, 0.4793, 0.9675], ["La", 0.5502, 0.5341, 0.7831], ["La", 0.9349, 0.1977, 0.4804], ["O", 0.3657, 0.7515, 0.8604], ["La", 0.7202, 0.2368, 0.8117], ["O", 0.7966, 0.769, 0.685], ["B", 0.9976, 0.6808, 0.1959], ["O", 0.2321, 0.4817, 0.6056], ["O", 0.0007, 0.5767, 0.7457], ["B", 0.3534, 0.827, 0.9522], ["O", 0.8335, 0.372, 0.1806], ["O", 0.4503, 0.9196, 0.244], ["La", 0.848, 0.9785, 0.6985], ["O", 0.6454, 0.9334, 0.1741], ["O", 0.6118, 0.3489, 0.6878], ["O", 0.005, 0.3967, 0.5318], ["O", 0.4461, 0.1608, 0.2831], ["O", 0.8914, 0.7337, 0.2011], ["O", 0.4101, 0.6898, 0.1339], ["La", 0.662, 0.7446, 0.5307], ["O", 0.4991, 0.695, 0.6485], ["O", 0.0073, 0.5667, 0.2426], ["O", 0.7369, 0.4433, 0.8804], ["O", 0.013, 0.7885, 0.8728], ["O", 0.6272, 0.6952, 0.8783], ["La", 0.6167, 0.3667, 0.4876], ["La", 0.8262, 0.9124, 0.315], ["La", 0.5909, 0.7458, 0.0666], ["La", 0.1403, 0.4729, 0.3987], ["O", 0.2889, 0.1385, 0.9959], ["B", 0.6713, 0.0504, 0.5386], ["La", 0.31, 0.6895, 0.5406], ["O", 0.1126, 0.1726, 0.5836], ["B", 0.567, 0.912, 0.261], ["O", 0.2989, 0.145, 0.5092], ["B", 0.0465, 0.0045, 0.2578], ["O", 0.8035, 0.3611, 0.3848], ["O", 0.8355, 0.7442, 0.4305], ["B", 0.4881, 0.2583, 0.2345], ["La", 0.0595, 0.4396, 0.0798], ["O", 0.4569, 0.2801, 0.1181], ["La", 0.84, 0.6878, 0.867], ["O", 0.671, 0.9947, 0.8809], ["O", 0.5542, 0.3437, 0.2835], ["O", 0.7787, 0.0408, 0.4877], ["O", 0.255, 0.2069, 0.8042], ["O", 0.5073, 0.2014, 0.8653], ["O", 0.6586, 0.5579, 0.4592], ["La", 0.4341, 0.0092, 0.4416], ["O", 0.5948, 0.1409, 0.5237], ["O", 0.1559, 0.246, 0.3939], ["O", 0.8541, 0.1823, 0.6723], ["La", 0.0631, 0.916, 0.0085], ["La", 0.4182, 0.5182, 0.2197], ["B", 0.8232, 0.3065, 0.2811], ["O", 0.0711, 0.2441, 0.1068], ["La", 0.8869, 0.1747, 0.0782], ["O", 0.117, 0.6522, 0.462], ["O", 0.159, 0.995, 0.2182], ["La", 0.5215, 0.087, 0.0279]]}, "structure_after_r2scan": {"lattice_angstrom": [[11.633, -0.209, -0.271], [-0.209, 11.116, 0.098], [-0.271, 0.098, 11.849]], "sites_fractional": [["O", 0.4009, 0.3938, 0.5488], ["B", 0.1979, 0.2011, 0.5044], ["La", 0.9921, 0.74, 0.5699], ["B", 0.1978, 0.115, 0.8905], ["O", 0.3081, 0.6046, 0.335], ["O", 0.9134, 0.3351, 0.9363], ["O", 0.4408, 0.8923, 0.9525], ["B", 0.7844, 0.9365, 0.9519], ["B", 0.8565, 0.4409, 0.9376], ["La", 0.4492, 0.1937, 0.694], ["O", 0.865, 0.0297, 0.9323], ["O", 0.6568, 0.5786, 0.1665], ["La", 0.3307, 0.3413, 0.9389], ["La", 0.2003, 0.9953, 0.6692], ["O", 0.1124, 0.0343, 0.8539], ["O", 0.0129, 0.9549, 0.6015], ["O", 0.8223, 0.8272, 0.9892], ["O", 0.9657, 0.9945, 0.1671], ["La", 0.637, 0.3876, 0.0725], ["O", 0.6026, 0.8929, 0.3658], ["La", 0.2838, 0.801, 0.2261], ["B", 0.329, 0.4256, 0.6301], ["O", 0.82, 0.1599, 0.2885], ["O", 0.1648, 0.4586, 0.8906], ["O", 0.3639, 0.4, 0.7424], ["La", 0.1663, 0.6645, 0.8208], ["O", 0.6674, 0.0598, 0.6942], ["La", 0.7994, 0.5578, 0.3094], ["O", 0.0144, 0.0055, 0.3612], ["La", 0.228, 0.2015, 0.2038], ["O", 0.2724, 0.4065, 0.1317], ["O", 0.0906, 0.7166, 0.1398], ["La", 0.5364, 0.8603, 0.7683], ["O", 0.3271, 0.8537, 0.412], ["O", 0.7043, 0.2002, 0.0242], ["O", 0.1904, 0.7792, 0.6582], ["O", 0.2443, 0.8128, 0.9769], ["La", 0.0425, 0.3791, 0.7017], ["O", 0.9057, 0.542, 0.9853], ["O", 0.4166, 0.9766, 0.6531], ["O", 0.4875, 0.4777, 0.9689], ["La", 0.5409, 0.5259, 0.7815], ["La", 0.9388, 0.1868, 0.484], ["O", 0.3707, 0.7265, 0.8485], ["La", 0.7323, 0.2361, 0.8159], ["O", 0.7825, 0.7962, 0.6755], ["B", 0.9991, 0.6756, 0.2027], ["O", 0.2286, 0.4847, 0.6073], ["O", 0.9855, 0.5791, 0.7186], ["B", 0.3504, 0.8095, 0.9305], ["O", 0.8035, 0.3553, 0.2023], ["O", 0.462, 0.9681, 0.2286], ["La", 0.8818, 0.9902, 0.7222], ["O", 0.6499, 0.9199, 0.1737], ["O", 0.6162, 0.35, 0.6861], ["O", 0.9923, 0.3957, 0.5114], ["O", 0.4139, 0.2099, 0.3196], ["O", 0.9036, 0.7384, 0.22], ["O", 0.4349, 0.7112, 0.1439], ["La", 0.6566, 0.7465, 0.5171], ["O", 0.506, 0.6889, 0.6404], ["O", 0.0034, 0.5558, 0.2435], ["O", 0.7448, 0.4468, 0.8887], ["O", 0.0074, 0.7967, 0.8407], ["O", 0.6338, 0.691, 0.8639], ["La", 0.5942, 0.3643, 0.4829], ["La", 0.8261, 0.9162, 0.3099], ["La", 0.6093, 0.7411, 0.0507], ["La", 0.1304, 0.4719, 0.3972], ["O", 0.2116, 0.1538, 0.0004], ["B", 0.6792, 0.0803, 0.5784], ["La", 0.3101, 0.6927, 0.5295], ["O", 0.1244, 0.2032, 0.5931], ["B", 0.5682, 0.9236, 0.2558], ["O", 0.2952, 0.1368, 0.5273], ["B", 0.0515, 0.9961, 0.2551], ["O", 0.7781, 0.3288, 0.3992], ["O", 0.8288, 0.7447, 0.4308], ["B", 0.4791, 0.263, 0.2396], ["La", 0.0812, 0.464, 0.0716], ["O", 0.46, 0.2403, 0.1251], ["La", 0.8388, 0.677, 0.8348], ["O", 0.6695, 0.9507, 0.9249], ["O", 0.5576, 0.3544, 0.2683], ["O", 0.7733, 0.039, 0.5276], ["O", 0.2735, 0.1599, 0.8112], ["O", 0.5165, 0.2039, 0.8754], ["O", 0.6464, 0.5598, 0.4391], ["La", 0.4326, 0.0251, 0.4322], ["O", 0.592, 0.1421, 0.522], ["O", 0.1665, 0.2486, 0.4007], ["O", 0.8928, 0.2123, 0.6893], ["La", 0.0469, 0.8946, 0.0054], ["La", 0.4279, 0.5271, 0.2159], ["B", 0.795, 0.2798, 0.2963], ["O", 0.0557, 0.2878, 0.1683], ["La", 0.8921, 0.1832, 0.0949], ["O", 0.1139, 0.6608, 0.4574], ["O", 0.1633, 0.9878, 0.2226], ["La", 0.538, 0.069, 0.0314]]}, "run_times": ["r²SCAN and HSE06 on the channel's crystal in our DFT code (8 atoms): 46 s on 16 vCPUs (Intel Xeon).", "melt, quench and vibrations of the glass with PET-MAD, 6 runs (100 atoms): 1,218 to 2,133 s each on 4 vCPUs (AMD EPYC, Intel Xeon).", "r²SCAN relaxation of the glass in our DFT code, 6 runs (100 atoms): 133 to 934 s each on 16 vCPUs (AMD EPYC, Intel Xeon).", "levels of the glass in our DFT code, once with HSE06 and twice with dielectric-dependent PBE0, 6 runs (100 atoms): 219 to 405 s each on 16 vCPUs (AMD EPYC, Intel Xeon).", "melt and quench of the insulator on the channel with PET-MAD, 10 runs (225 atoms): 486 to 1,730 s each on 16 vCPUs (AMD EPYC, Intel Xeon).", "r²SCAN relaxation of the stack in our DFT code, 10 runs (225 atoms): 354 to 551 s each on 16 vCPUs (AMD EPYC)."]}